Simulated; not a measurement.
{"formula": "Cs2Tm2HfS6", "space_group": "C2/m", "property": "refractive index and optical absorption", "method": {"name": "r²SCAN+rVV10 by independent particles, moved to HSE06's gap, without excitons, local fields, phonons or spin–orbit coupling", "program": "our DFT code", "known_error": "We have no test with 4f electrons held in the core, and in our tests on 54 other crystals with direct gaps over 1.2 eV, it missed the refractive index measured below the gap by 3% on average."}, "notes": ["The 4f electrons of Tm are held in the core, so every transition from or to them is missing, and the real crystal can absorb light below these onsets.", "Spin–orbit coupling, which is left out, narrows the band gap by an estimated 0.07 eV, but hardly changes the least direct one.", "The onsets share the error of HSE06's gap. In our tests on six semiconductors with 4f electrons in the core, HSE06's gap was narrower than the measured one, mostly an edge of absorption, by 0.35 eV on average and by up to 0.6.", "Coordinates of k are in the reciprocal axes of the conventional cell.", "The remaining notes are on the crystal's structure and ground state.", "Tm is calculated as trivalent, with its 4f electrons held in the core, so their moment and levels are left out. Its PAW file is pslibrary's, regenerated with an added f projector that was set by agreement with VASP.", "Tm's empty 4f level may really lie below the conduction band, and narrow the gap.", "The gap in r²SCAN+rVV10 is usually too narrow, unless a real 4f level lies inside it.", "The ground state's values with spin–orbit coupling are our DFT code's without it, plus the changes that VASP finds in r²SCAN, since our DFT code can't add it with our PAW files that hold 4f electrons in the core."], "values": {"refractive_index_at_long_wavelengths": 2.21, "electronic_permittivity": 4.87, "refractive_index_at_589_nm": 2.32, "refractive_index_at_589_nm_by_polarisation": {"perpendicular to the ab plane": 2.22, "along a": 2.37, "along b": 2.38}, "birefringence_at_long_wavelengths": 0.115, "birefringence_at_589_nm": 0.154, "abbe_number": 13, "onset_of_direct_absorption_at_1_per_μm_eV": 3.68, "onset_above_band_gap_eV": 0.78, "onset_of_direct_absorption_at_10_per_μm_eV": 3.85, "direct_absorption_at_589_nm_per_μm": 0, "efficiency_of_an_ideal_solar_cell_0.5_μm_thick_by_direct_absorption_percent": 0.6}, "structure": {"cell": {"a": 6.692, "b": 11.55, "c": 8.475, "beta": 105.78}, "sites": [["Cs", "4g", 0, 0.1691, 0], ["Tm", "4h", 0, 0.3332, 0.5], ["Hf", "2c", 0, 0, 0.5], ["S", "4i", 0.2582, 0, 0.3245], ["S", "8j", 0.2208, 0.159, 0.6767]], "relaxed_in": "r²SCAN+rVV10", "starting_structure": "a calculated one from the Alexandria database"}, "ground_state": {"method": "r²SCAN+rVV10", "program": "our DFT code", "energy_above_hull_meV_per_atom": 0, "magnetic_order_without_4f_moments": "none"}, "notes_on_the_results": {"notes": ["Every transition is moved up by 0.63 eV, which makes the least direct gap 3.29 eV, as in HSE06. The band gap in HSE06 is 2.90 eV, and without phonons nothing is absorbed between the two.", "The transition across r²SCAN+rVV10's least direct gap, at the zone-boundary point k = (0, 1, 0), is forbidden or nearly so: its Kane energy 2|p|²/m is under 0.01 eV. The first transition at that point whose mean Kane energy is 1 eV or more lies 0.49 eV higher.", "Direct absorption that is under 1 per μm, but can still matter in a thick piece, begins at the least direct gap of 3.29 eV.", "The polarisations' onsets lie close together: their spread, from where one reaches 1 per μm to where all do, is 0.08 eV.", "Up to 10 eV, the mean ε₂, smoothed by 0.1 eV, has peaks of 9.3 at 4.1 eV, 4.3 at 5.3 eV and 6.8 at 7.0 eV.", "Sunlight (AM1.5G) offers 2.4 mA/cm² above the band gap of 2.90 eV, of which a film 500 nm thick on a mirror, with no reflection at its front, absorbs 0.3 by direct transitions. With only the radiative loss of a perfect absorber with that gap, a film's efficiency would be 0.6%. With so indirect a gap a real film also absorbs with a phonon's help, as silicon does, and could be far more efficient."]}, "run_times": {"this_property": ["Our DFT code, HSE06 single point with band energies (11 atoms, 30 k-points, bands at 4 k-points): 4.3 min on 16 vCPUs (Intel Xeon).", "Our DFT code, r²SCAN+rVV10 single point with independent-particle optics (11 atoms, 63 k-points, 123 bands, k·p interpolation between the k-points): 2.1 min on 4 vCPUs (Intel Xeon).", "Our DFT code, r²SCAN+rVV10 single point with independent-particle optics (11 atoms, 63 k-points, 1 k-point for the optics, 39 empty bands): 93 s on 4 vCPUs (Intel Xeon).", "Together these used 83 vCPU-minutes."]}}